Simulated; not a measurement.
{"formula": "ScAsO4", "space_group": "I4_1/amd", "property": "point defect", "of": {"defect": "Mg on Sc's site"}, "method": {"name": "DD-RSH-CAM supercell at one k-point, with the atoms held where r²SCAN left them after a search in PBEsol, and corrected for its size", "program": "VASP 6.6.1, with our DFT code for the band gap and the permittivities, and pydefect 0.10.1 for the correction", "known_error": "Four deep acceptors' levels were 0.4 to 1.2 eV deeper than measured."}, "notes": ["Charges from +3 to −1 were calculated, in a supercell of 72 atoms whose images lie 9.5 Å apart. There, at one mean-value k-point, away from Γ, VASP relaxed 16 defect structures with PBEsol, and then, with r²SCAN, the best at each charge that the defect held. A relaxation stops, often at its first step in the second functional, once it is predicted to gain under 4 meV more in the first or 8 meV in the second, and that gain is counted. One that runs out of steps may have up to 50 meV left. The size correction (after Kumagai and Oba) uses a static permittivity of 11.9 to 14.4 by axis.", "VASP then ran DD-RSH-CAM on four of the defect's structures and on the perfect cell, with the atoms held. Those are the states that were stable in r²SCAN or might become so, and the hybrid hasn't tested any other charge. The valence-band top is the perfect cell's highest level, moved by r²SCAN's step from its k-point to the true top, and the gap of 7.7 eV is DD-RSH-CAM's by our DFT code. DD-RSH-CAM's share of exact exchange falls from 100% at short range to 26% at long range, which is the inverse of the crystal's electronic permittivity, and is half way between at 0.3 Å.", "Only the nearest neighbours are listed, so longer bonds may be left out.", "In our tests on nine oxides of Zn, Cd or main-group metals, DD-RSH-CAM's gap was always wider than the measured one, by 0.7 eV on average. So this gap may be too wide, and levels may lie nearer one edge or both than is given.", "The remaining notes are on the crystal's structure and ground state.", "The gap in r²SCAN is typically 20 to 30% too narrow, by our tests."], "caution": "Some of these results are doubtful; see the notes after them.", "values": {"host_band_gap_eV": 7.68, "stable_charges": null, "transition_levels": [{"charges": "+2/-1", "above_valence_band_eV": null, "below_conduction_band_eV": null}]}, "structure": {"origin_choice": 2, "cell": {"a": 6.725, "c": 6.119}, "sites": [["Sc", "4a", 0, 0.75, 0.125], ["As", "4b", 0, 0.25, 0.375], ["O", "16h", 0, 0.0631, 0.1918]], "relaxed_in": "r²SCAN", "starting_structure": "a calculated one from the Materials Project"}, "ground_state": {"method": "r²SCAN", "program": "our DFT code", "energy_above_hull_meV_per_atom": 0, "magnetic_order": "none"}, "notes_on_the_results": {"notes": ["The study in r²SCAN has these doubts. The closed shell at a charge of +1 came out unstable beside a stable open one, from whose structure it wasn't started. So a lower form or spin of it may have been missed, and its energy and levels aren't settled. By this method a hole also traps itself in the perfect crystal, by 0.54 eV, so no more than the rest of its depth binds it to the defect. The hybrid ran only on its structures, so a level beside a charge of +1 isn't settled here either.", "As the Fermi level rises through the gap, the defect's charge seems to go from +2 to −1. (+2/−1) isn't settled, and came out 2.10 eV above the valence-band top and 5.58 eV below the conduction-band bottom. It takes more than one electron at once (negative U), and there the charge +1 lies 0.47 eV higher and 0 lies 0.23 eV higher.", "Counting from the valence-band top, the study from r²SCAN's energies, in HSE06's gap of 6.0 eV, has (+2/0) unsettled at 0.74 eV; (0/−1) at 1.11 eV. That puts (0/−1) 4.90 eV below HSE06's conduction-band bottom. That study's energy at a charge of 0 isn't plain r²SCAN's, whose self-interaction tends to spread a carrier. The trapped hole's energy is taken from its orbital, as calculated in the same structure without that carrier. Not all of that study's levels are settled.", "At a charge of −1, it has 8 O at 2.13 to 2.39 Å, where Sc had 8 O at 2.15 to 2.31 Å. At a charge of +2, with one unpaired electron and 70% of the atoms' spin on one O, it has 7 O at 1.90 to 2.21 Å, where Sc had 8 O at 2.15 to 2.31 Å (of which 1 O is now 2.92 Å away), and lies 0.4 Å off the site, and one O atom has moved 1.3 Å off its site, and two O have formed a bond of 1.34 Å.", "At a charge of +2, DD-RSH-CAM leaves a force of 2.7 eV/Å, net of any in the perfect cell, on an atom, so that state might gain up to some tenths of an eV by relaxing. With self-interaction taken out, the study in r²SCAN traps a hole 1.11 eV from the valence-band top, at a charge of 0. Methods can differ by half an eV or more on such a carrier, even on one structure."]}, "run_times": {"this_property": ["Our DFT code, r²SCAN DFPT permittivity and Born charges with their ground state (12 atoms, 4×4×4 k-mesh, further k-points of its own for the field's response): 18 s on 4 vCPUs (AMD EPYC).", "Our DFT code, RPA@r²SCAN dielectric matrix at one q-point with its ground state (12 atoms, 4 k-points, 1,242 empty bands, 150 eV screening cutoff): 17 s on 16 vCPUs (AMD EPYC).", "Our DFT code, DD-RSH-CAM single point (12 atoms, 32 k-points): 13 s on 16 vCPUs (AMD EPYC).", "Our DFT code, DD-RSH-CAM's screened stand-in single point with band energies (12 atoms, 32 k-points, bands at 1 k-point): 22 s on 16 vCPUs (AMD EPYC).", "Our DFT code, r²SCAN single point (12 atoms, 4×4×4 k-mesh): 9 s on 4 vCPUs (Intel Xeon Platinum 8488C).", "Our DFT code, HSE06 single point with band energies (12 atoms, 32 k-points, bands at 1 k-point): 15 s on 16 vCPUs (AMD EPYC).", "Our DFT code, r²SCAN single point with band energies (12 atoms, 5×5×5 k-mesh, bands at 4 k-points): 7 s on 4 vCPUs (AMD EPYC).", "Our DFT code, r²SCAN DFPT Γ-point phonons, permittivity and Born charges with their ground state (12 atoms, 4×4×4 k-mesh, further k-points of its own for the field's response): 42 s on 4 vCPUs (Intel Xeon 6975P-C).", "pydefect, finite-size charge corrections, 28 runs: 2 to 3 s each on 4 vCPUs, summing to 61 s.", "Its runs, timed or not, include those on the perfect crystal, and the semilocal search for the defect's structures."]}}